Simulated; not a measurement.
{"material": "MoSe₂ on WS₂", "family": "stacked monolayers of transition-metal dichalcogenides", "design": {"first": "WS2", "second": "MoSe2"}, "what": "The band offsets of one monolayer on another. The barrier for an electron is the second sheet's conduction edge less the first's, and for a hole the first's valence edge less the second's. Where a sheet's two faces are of different elements, the one named last faces the other sheet. A polar sheet's free structure may be given either way up. No sheet's stability was tested. Structures are Cartesian, in Å.", "method": "Each free sheet is relaxed in r²SCAN+rVV10 within its structure type, after a rough relaxation in PBEsol. Its band edges against the vacuum are HSE06's, with r²SCAN's shift by spin–orbit coupling. A slightly strained common cell, relaxed in r²SCAN+rVV10, adds the dipole that joining makes. It stands for a twisted or incommensurate stack, on which the spacing and binding depend. The sheets' mixing of states and screening of each other are left out, as are excitons, and an alloy is one ordered cell. All is in VASP, without spin polarisation.", "check_against_measurements": {"summary": "Five measured barriers for electrons, all between dichalcogenides of Mo, W or Pt, were missed by 0.07 eV on average, and the difference between two that share a sheet by 0.13 eV, against 0.29 for predicting no change. Three are differences of excitons' energies that neglect their binding, so are probably too small (Baranowski 2017, Catanzaro 2023, Zhao 2024), one is converted from a valence offset (Li 2021, with Goryca 2019's gaps), and the only one from tunnelling spectra was missed by 0.26 eV (Zhang 2025). No polar sheet, no sheet of Zr, Hf or Pd, and no gap or binding energy was checked.", "properties": {"barrier for electrons": {"bar": "missed, with only five measured junctions and four independent changes, where it asks for six of each (their error in a change was 0.13 eV, against 0.29 for predicting none)", "least_change_taken_as_resolved": "0.3 eV"}}, "failed": {"barrier for holes": "an error in a change of 1.12 eV, against a bar of 0.35 and 1.07 for predicting no change, mostly through three doubtful measurements among nine"}}, "caution": "Some of these results are doubtful; see the notes after them.", "first": {"name": "WS2", "formula": "WS2", "structure_type": "trigonal prisms, like MoS₂", "edges_against_the_facing_vacuum_eV": {"r2SCAN": {"valence": -5.894, "conduction": -3.929}, "HSE06": {"valence": -6.093, "conduction": -3.777}, "HSE06_with_spin_orbit_shift": {"valence": -5.878, "conduction": -3.834}}, "edges_in_this_cell's_zone": ["K", "K"], "gap_eV": 2.044, "least_direct_gap_eV": 2.044, "vacuum_rise_from_far_to_facing_side_eV": -0.0, "before_relaxing": {"symbols": ["S", "W", "S"], "cell": [[3.1702, 0.0, 0.0], [-1.5851, 2.745474, 0.0], [0.0, 0.0, 17.166287]], "positions": [[0.0, 1.830316, 7.0], [0.0, 0.0, 8.583144], [0.0, 1.830316, 10.166287]]}, "relaxed": {"symbols": ["S", "W", "S"], "cell": [[3.173337, 0.0, 0.0], [-1.586668, 2.74819, 0.0], [0.0, 0.0, 17.126216]], "positions": [[-0.0, 1.832127, 7.0], [-0.0, 0.0, 8.563108], [-0.0, 1.832127, 10.126216]]}}, "second": {"name": "MoSe2", "formula": "MoSe2", "structure_type": "trigonal prisms, like MoS₂", "edges_against_the_facing_vacuum_eV": {"r2SCAN": {"valence": -5.551, "conduction": -3.987}, "HSE06": {"valence": -5.744, "conduction": -3.84}, "HSE06_with_spin_orbit_shift": {"valence": -5.643, "conduction": -3.849}}, "edges_in_this_cell's_zone": ["K", "K"], "gap_eV": 1.795, "least_direct_gap_eV": 1.795, "vacuum_rise_from_far_to_facing_side_eV": 0.0, "before_relaxing": {"symbols": ["Se", "Mo", "Se"], "cell": [[3.3536, 0.0, 0.0], [-1.6768, 2.904303, 0.0], [0.0, 0.0, 17.349461]], "positions": [[-0.0, 1.936202, 7.0], [0.0, 0.0, 8.674731], [-0.0, 1.936202, 10.349461]]}, "relaxed": {"symbols": ["Se", "Mo", "Se"], "cell": [[3.307754, 0.0, 0.0], [-1.653877, 2.864599, 0.0], [0.0, 0.0, 17.318361]], "positions": [[-0.0, 1.909733, 7.0], [-0.0, 0.0, 8.65918], [-0.0, 1.909733, 10.318361]]}}, "alignment": "type I, with both carriers lowest in MoSe₂", "barriers_from_first_into_second_eV": {"electron": -0.026, "hole": -0.224}, "stack": {"principal_strains": [[0.0007, 0.0007], [-0.0007, -0.0007]], "spacing_A": 3.492, "rigid_binding_meV_per_A2": 17.53, "rise_of_second_sheet_by_the_dipole_eV": -0.011, "before_relaxing": {"symbols": ["S", "W", "S", "S", "W", "S", "S", "W", "S", "S", "W", "S", "S", "W", "S", "S", "W", "S", "S", "W", "S", "S", "W", "S", "S", "W", "S", "S", "W", "S", "S", "W", "S", "S", "W", "S", "S", "W", "S", "Se", "Mo", "Se", "Se", "Mo", "Se", "Se", "Mo", "Se", "Se", "Mo", "Se", "Se", "Mo", "Se", "Se", "Mo", "Se", "Se", "Mo", "Se", "Se", "Mo", "Se", "Se", "Mo", "Se", "Se", "Mo", "Se", "Se", "Mo", "Se", "Se", "Mo", "Se"], "cell": [[11.450015, 0.0, 0.0], [5.725008, 9.916005, 0.0], [0.0, 0.0, 23.783577]], "positions": [[10.12886, 7.881952, 7.0], [8.807704, 9.153235, 8.563108], [10.12886, 7.881952, 10.126216], [13.211556, 7.119183, 7.0], [11.890401, 8.390465, 8.563108], [13.211556, 7.119183, 10.126216], [4.844238, 6.356413, 7.0], [14.973097, 7.627696, 8.563108], [4.844238, 6.356413, 10.126216], [7.926934, 5.593644, 7.0], [6.605778, 6.864926, 8.563108], [7.926934, 5.593644, 10.126216], [11.00963, 4.830874, 7.0], [9.688474, 6.102157, 8.563108], [11.00963, 4.830874, 10.126216], [2.642312, 4.068104, 7.0], [12.771171, 5.339387, 8.563108], [2.642312, 4.068104, 10.126216], [5.725008, 3.305335, 7.0], [4.403852, 4.576617, 8.563108], [5.725008, 3.305335, 10.126216], [8.807704, 2.542565, 7.0], [7.486548, 3.813848, 8.563108], [8.807704, 2.542565, 10.126216], [11.8904, 1.779796, 7.0], [10.569245, 3.051078, 8.563108], [11.8904, 1.779796, 10.126216], [3.523082, 1.017026, 7.0], [2.201926, 2.288309, 8.563108], [3.523082, 1.017026, 10.126216], [6.605778, 0.254257, 7.0], [5.284622, 1.525539, 8.563108], [6.605778, 0.254257, 10.126216], [15.413483, 9.407491, 7.0], [8.367318, 0.76277, 8.563108], [15.413483, 9.407491, 10.126216], [7.046164, 8.644722, 7.0], [0.0, 0.0, 8.563108], [7.046164, 8.644722, 10.126216], [13.668351, 6.780669, 16.783577], [14.622519, 8.433337, 15.124397], [13.668351, 6.780669, 13.465216], [10.805847, 5.128002, 16.783577], [11.760015, 6.78067, 15.124397], [10.805847, 5.128002, 13.465216], [10.805847, 1.822667, 16.783577], [11.760015, 3.475335, 15.124397], [10.805847, 1.822667, 13.465216], [7.943343, 6.780669, 16.783577], [8.897512, 8.433337, 15.124397], [7.943343, 6.780669, 13.465216], [7.943343, 3.475335, 16.783577], [8.897511, 5.128002, 15.124397], [7.943343, 3.475335, 13.465216], [7.943343, 0.17, 16.783577], [8.897511, 1.822667, 15.124397], [7.943343, 0.17, 13.465216], [5.08084, 5.128002, 16.783577], [6.035008, 6.78067, 15.124397], [5.08084, 5.128002, 13.465216], [5.080839, 1.822667, 16.783577], [6.035008, 3.475335, 15.124397], [5.080839, 1.822667, 13.465216], [10.805847, 8.433337, 16.783577], [6.035007, 0.17, 15.124397], [10.805847, 8.433337, 13.465216], [2.218336, 3.475335, 16.783577], [3.172504, 5.128002, 15.124397], [2.218336, 3.475335, 13.465216], [2.218336, 0.17, 16.783577], [3.172504, 1.822667, 15.124397], [2.218336, 0.17, 13.465216], [5.08084, 8.433337, 16.783577], [0.31, 0.17, 15.124397], [5.08084, 8.433337, 13.465216]]}, "relaxed": {"symbols": ["S", "W", "S", "S", "W", "S", "S", "W", "S", "S", "W", "S", "S", "W", "S", "S", "W", "S", "S", "W", "S", "S", "W", "S", "S", "W", "S", "S", "W", "S", "S", "W", "S", "S", "W", "S", "S", "W", "S", "Se", "Mo", "Se", "Se", "Mo", "Se", "Se", "Mo", "Se", "Se", "Mo", "Se", "Se", "Mo", "Se", "Se", "Mo", "Se", "Se", "Mo", "Se", "Se", "Mo", "Se", "Se", "Mo", "Se", "Se", "Mo", "Se", "Se", "Mo", "Se", "Se", "Mo", "Se"], "cell": [[11.450015, 0.0, 0.0], [5.725008, 9.916005, 0.0], [0.0, 0.0, 23.939971]], "positions": [[10.128756, 7.881362, 7.000358], [8.807381, 9.153206, 8.564067], [10.127073, 7.880004, 10.125265], [13.211189, 7.119565, 7.000134], [11.889189, 8.390373, 8.563158], [13.209043, 7.120803, 10.123147], [4.844767, 6.356334, 7.00175], [14.972906, 7.628257, 8.563534], [4.843729, 6.357589, 10.127007], [7.927406, 5.59334, 7.001881], [6.606081, 6.865177, 8.564293], [7.927075, 5.591155, 10.126833], [11.010307, 4.831067, 7.0], [9.688802, 6.101585, 8.563007], [11.01091, 4.829537, 10.121807], [2.642577, 4.068635, 7.001548], [12.771256, 5.340176, 8.562203], [2.644266, 4.070149, 10.123696], [5.725139, 3.305398, 7.000902], [4.405034, 4.576897, 8.563824], [5.726208, 3.305759, 10.12904], [8.807575, 2.542169, 7.0018], [7.4865, 3.813183, 8.564209], [8.808587, 2.541032, 10.127553], [11.889908, 1.779514, 7.00045], [10.56981, 3.050328, 8.562937], [11.892737, 1.779832, 10.126375], [3.523069, 1.017427, 7.001868], [2.202369, 2.288457, 8.563452], [3.524187, 1.017782, 10.128131], [6.605349, 0.254101, 7.001984], [5.284721, 1.526302, 8.564384], [6.60413, 0.254621, 10.128012], [15.414117, 9.406973, 7.000644], [8.367264, 0.762283, 8.563993], [15.412651, 9.40831, 10.128124], [7.046378, 8.64536, 7.000701], [0.000179, -0.000205, 8.564298], [7.046114, 8.644555, 10.128557], [13.668159, 6.780629, 16.939888], [14.623217, 8.433552, 15.279355], [13.670373, 6.779076, 13.621631], [10.805699, 5.128031, 16.939971], [11.760408, 6.781082, 15.280393], [10.80447, 5.129703, 13.622848], [10.805755, 1.82268, 16.939704], [11.759421, 3.475043, 15.280087], [10.802777, 1.823046, 13.618118], [7.943102, 6.78068, 16.939673], [8.897637, 8.433694, 15.279086], [7.943461, 6.782375, 13.617641], [7.943203, 3.475413, 16.939687], [8.896642, 5.12859, 15.279863], [7.941366, 3.476411, 13.616756], [7.943247, 0.169936, 16.939664], [8.897145, 1.823128, 15.279499], [7.944092, 0.17065, 13.616731], [5.080563, 5.128034, 16.939673], [6.03482, 6.780616, 15.278815], [5.081042, 5.125565, 13.617165], [5.080598, 1.822578, 16.939633], [6.034677, 3.475077, 15.279625], [5.081321, 1.822267, 13.615782], [10.805655, 8.433214, 16.939782], [6.035712, 0.170367, 15.279725], [10.808331, 8.435649, 13.619355], [2.218105, 3.475314, 16.939841], [3.172684, 5.127156, 15.280021], [2.216822, 3.47291, 13.620359], [2.21813, 0.169926, 16.939617], [3.17256, 1.821863, 15.279468], [2.218104, 0.170444, 13.616576], [5.080665, 8.433327, 16.939597], [0.309873, 0.169899, 15.278605], [5.081196, 8.432498, 13.616591]]}}, "notes_on_the_results": {"warnings": ["One barrier is too near zero for this method to settle the type of alignment."]}, "run_times": ["r²SCAN+rVV10 relaxation of a free sheet in VASP, on 10×10 k-points, 2 runs (3 atoms): 177 to 293 s each on 16 vCPUs (AMD EPYC, Intel Xeon).", "r²SCAN and HSE06 bands of a free sheet in VASP, on 18×18 k-points, 2 runs (3 atoms): 258 to 328 s each on 16 vCPUs (AMD EPYC, Intel Xeon).", "r²SCAN bands of a free sheet with spin–orbit coupling in VASP, on 36×36 k-points, 2 runs (3 atoms): 400 to 449 s each on 16 vCPUs (AMD EPYC, Intel Xeon).", "r²SCAN+rVV10 search for the stack's spacing in VASP, on 2×2 k-points (75 atoms): 2,579 s on 60 vCPUs (AMD EPYC).", "r²SCAN+rVV10 relaxation of the stack in VASP, on 2×2 k-points (75 atoms): 1,385 s on 60 vCPUs (AMD EPYC).", "r²SCAN+rVV10 energy and dipole of the stack in VASP, on 2×2 k-points (75 atoms): 1,840 s on 60 vCPUs (AMD EPYC).", "r²SCAN+rVV10 energy and dipole of the stack's lower sheet in VASP, on 2×2 k-points (39 atoms): 337 s on 60 vCPUs (AMD EPYC).", "r²SCAN+rVV10 energy and dipole of the stack's upper sheet in VASP, on 2×2 k-points (36 atoms): 397 s on 60 vCPUs (AMD EPYC)."]}